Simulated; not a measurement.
{"formula": "Ge0.875Fe0.125Se2", "space_group": "I-42d", "property": "random alloy", "of": {"alloy": "Ge1-xFexSe2", "x": 0.125}, "method": {"name": "r²SCAN+rVV10 on a special quasirandom cell of 48 atoms, at 0 K and without the entropy of mixing; the gap is HSE06's without spin–orbit coupling, from that cell's highest filled level to its lowest empty one", "program": "The DFT code, and icet 4.0 for the arrangement", "known_error": "In our tests on 44 magnetic insulators of 3d metals, HSE06 missed the measured gap, mostly an edge of absorption, by 0.7 eV on average, and was usually too wide."}, "notes": ["The gap is that of one small arrangement, whose outermost levels may lie on a few atoms, so it can differ in a larger cell.", "In our tests two codes' mixing energies differed by up to 1.3 meV per atom, which here would be 0.04 eV in the interaction parameter.", "Without a U, r²SCAN's gap in a compound with moments on an open d shell can be several times too narrow, or missing.", "HSE06 can hold up the moments of an open d shell, and open a false gap in a compound that is really a metal, or make a real gap far too wide.", "r²SCAN+rVV10 can choose the wrong magnetic order for an end member, or give one to a crystal that really has none.", "The cell holds only 2 Fe atoms, so it is a rough stand-in for a random alloy.", "The distances are means over each shared site's 4 nearest atoms."], "structure": {"cell": {"a": 5.755, "c": 9.583}, "sites": [[{"Ge": 0.875, "Fe": 0.125}, "4a", 0, 0, 0], ["Se", "8d", 0.2503, 0.25, 0.125]], "relaxed_in": "r²SCAN+rVV10", "starting_structure": "one between the relaxed GeSe2 and FeSe2, both begun in the structure of GeSe2, which is a calculated one from the Materials Project"}, "values": {"band_gap_eV": 0.34, "mixing_energy_meV_per_atom": 16.9, "interaction_parameter_eV_per_shared_site": 0.464, "formation_energy_eV_per_atom": -0.263, "net_spin_moment_μB_per_atom": 0.0, "mean_sizes_of_spin_moments_in_atomic_spheres_μB": {"Fe": 3.1}, "density_g_per_cm3": 4.78, "volume_Å3_per_atom": 26.45, "volume_above_vegards_law_percent": 0.2, "mean_nearest_neighbour_distances_Å": {"Ge–Se": 2.37, "Fe–Se": 2.33}}, "ground_state": {"method": "r²SCAN+rVV10", "program": "dft", "energy_above_hull_meV_per_atom": 43}, "notes_on_the_results": {"notes": ["FeSe2 relaxes far from this structure, into space group C2, and the mixing energy and Vegard's law are taken from that form.", "By a learned potential, FeSe2 would distort in this structure and gain 70 meV per atom. Its energy and volume leave that out, while the alloy's cell was free to distort, so the mixing energy may be too low, and the departure from Vegard's law may be the distortion's.", "Among measured and predicted phases the hull is of GeSe2 (I-42d) and FeSe2 (Pnnm), and lies 26 meV per atom below those end members.", "The cell's spins were started in the antiferromagnetic order that was found for FeSe2. No other start was tried, so a lower state may exist, and a real alloy's spins may be disordered. The mixing energy is taken from each end member's own lowest state, which for GeSe2 has no moments.", "The structure is the supercell's average, in GeSe2's symmetry, and the atoms lie up to 0.18 Å from its sites. A learned potential took the relaxation's first steps, and DFT finished it.", "The formation energy is relative to diamond Ge, ferromagnetic bcc Fe and trigonal Se."]}, "run_times": {"this_property": ["r²SCAN+rVV10 single point, 2 runs (6 atoms): 11 s (75 k-points, spin-polarised) and 11 s (245 k-points) on 4 vCPUs (Intel Xeon 6975P-C).", "r²SCAN+rVV10 relaxation (6 atoms, 75 k-points, 7 steps): 14 s on 4 vCPUs (Intel Xeon Platinum 8488C).", "r²SCAN+rVV10 single point with band energies, 3 runs (6 atoms, 75 k-points): from 5 s (bands at 6 k-points) to 13 s (bands at 29 k-points) on 4 vCPUs (Intel Xeon), summing to 28 s.", "The learned potential PET-OMat, first guess at the structure, which DFT may not use (6 atoms): 11 s on 4 vCPUs (AMD EPYC).", "r²SCAN+rVV10 single point, 17 runs (6 atoms): from 8 s (245 k-points, light settings) to 55 s (9×9×9 k-mesh, spin-polarised) on 4 vCPUs (Intel Xeon), summing to 5.9 min.", "r²SCAN+rVV10 single point, 19 runs (spin-polarised): from 10 s (12 atoms, 128 k-points, light settings) to 6.0 min (48 atoms, 90 k-points) on 16 vCPUs, summing to 13 min.", "r²SCAN+rVV10 relaxation, 13 runs (spin-polarised): from 11 s (6 atoms, 245 k-points, 2 steps) to 13 min (48 atoms, 36 k-points, 6 steps) on 16 vCPUs, summing to 30 min.", "r²SCAN+rVV10 relaxation, 2 runs (6 atoms): 19 s (5×5×5 k-mesh, spin-polarised, 2 steps) and 36 s (288 k-points, 5 steps) on 4 vCPUs (Intel Xeon).", "r²SCAN+rVV10 single point with band energies, 5 runs (spin-polarised): from 39 s (12 atoms, 384 k-points, bands at 9 k-points) to 22 min (48 atoms, 90 k-points, bands at 121 k-points) on 16 vCPUs (Intel Xeon), summing to 39 min.", "The learned potential PET-OMat, relaxations of the shaken end members, with the choice of their supercell (48 atoms): 37 s on 4 vCPUs (Intel Xeon).", "icet and the learned potential PET-OMat, search for a special quasirandom structure, and its relaxation to start DFT from (48 atoms): 30 s on 4 vCPUs (Intel Xeon).", "HSE06 single point with band energies, 3 runs (48 atoms, 4 k-points, spin-polarised): from 6.9 min (bands at 3 k-points) to 13 min (bands at 7 k-points) on 32 vCPUs (Intel Xeon), summing to 28 min.", "PBEsol+U single point, 4 runs (48 atoms, 4 k-points, spin-polarised): 16 to 52 s each on 16 vCPUs, summing to 2.3 min.", "PBEsol+U search for the lowest filling of the orbitals (48 atoms, 4 k-points, spin-polarised, light settings): 81 s on 16 vCPUs (Intel Xeon).", "Together these used 38 vCPU-hours.", "Its runs, timed or not, include those on its pure end members."]}}